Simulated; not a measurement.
{"what": "The passage of one Mo atom through monolayer 1T-HfSe₂ with one Se vacancy in the upper face.", "series": ["Metals through monolayer 1T-HfSe₂ with one Se vacancy in the upper face (the metal changes)", "Mo through openings in monolayer 1T-HfSe₂ (the opening changes)", "Mo through sheets with one chalcogen vacancy in the upper face (the sheet changes)"], "method": "Plane-wave PAW DFT in our DFT code, with a smooth cutoff about 450 eV, Gaussian smearing of 0.01 eV, a dipole correction and a search for lower electronic states at each minimum and top. Structures, and every value that names no other method, are from r²SCAN+rVV10 on Γ alone, at its own lattice constant. The values of HSE06+rVV10, rev-vdW-DF2, RPBE are single points at those structures, and not their own minima or saddles. HSE06's rVV10 has our DFT code's own fitted damping. RPBE has no dispersion. Each value under energies includes the change that r²SCAN+rVV10 gave on a Γ-centred 3×3 k-mesh. The periodic cell is neutral, with one guest, and the sheet free-standing, with no substrate, metal film or field. Energies are static, with no zero-point or thermal terms, and with collinear spin and no spin–orbit coupling.", "search": "The learned potential PET-MAD-S 1.6 proposed the structures: it dropped the atom on up to ten spots of each face (or of one, where they're alike) and put it at 16 random places in the sheet, all within 2.8 Å of the defect's middle, and relaxed 15 ways through, of which 1 had its minima relaxed in DFT. The minima and tops given here were then relaxed in r²SCAN+rVV10, with every atom free and the cell fixed, the tops by a climbing elastic band. The atom was also dropped into the widest channel in r²SCAN+rVV10 itself. The path is the lowest over all those hops, which may be joined through copies by symmetry. Hops that looked far lower than the highest weren't climbed. No path was tried on which the atom stays behind in place of one of the sheet's, so a lower route may exist.", "lab_check": "The barriers are unchecked, as we found no measured one for a metal's passage through a known opening. Against related measurements, mostly on supported sheets or bulk crystals, r²SCAN+rVV10 missed two of our marks. Taking a top under the free atom's energy plus 0.3 eV as passable, it gave 4 of 5 reported outcomes (3 of them inferred with DFT's help), but not the only one that was blocked, Au at bilayer silica. For K on graphene it gave a binding 46% (0.46 eV) stronger, and a height just over 7% lower, than those on graphite, against marks of 25% and 7%. It met our marks on 6 bond lengths in graphene's holes (1.2% off on average; 4 are EXAFS fits of N-doped carbon powders) and on adatoms' sites and magnetism (5 of 6 right, but not Co's site).", "known_errors": "The search can miss a lower path or minimum. A second one, with other random starts and twice the effort, moved 5 of 58 random cases' barriers by over 0.1 eV: one down by 0.4 eV (53%), and four up by 8 to 14%. Another learned potential led DFT to a barrier over 0.1 eV lower in 2 of 27 (by 4 to 5%), and to such a deeper minimum in 1 of 28 (by 7% of its binding). Cells about twice as large moved 10 barriers by 0.05 eV on average (1.5% of their mean, but 45% of the smallest), and their binding energies by up to 7%, though the cases that depend most on the k-mesh weren't among them. In 4 cases VASP, on the same structures, differed by up to 0.02 eV in the barrier (at most 8%) and up to 0.13 eV in the binding energy (29% of that one).", "definitions": "A minimum counts if the guest has pulled none of the sheet's atoms from its place and lies within 3.6 Å of the defect's axis, or else only where no other was found. A landing is the lowest such one that an atom dropped from that side relaxed into, which can lie within the sheet, or at which the proposed paths stopped at over 2.1 Å from the middle on that side, if the way from there has the same top. A barrier is the path's top over that landing, so it leaves out the energy to get away again afterwards. The binding energy is the free atom's and the empty sheet's, less that of the deepest minimum that counts, which needn't lie on the path. A height is over the sheet's middle plane, as that lies about the atom. The solid metal is bcc Mo.", "empty_sheet": {"cell": "Hf16Se31", "unstrained_lattice_constant_A": 3.755, "faces_are_alike": false, "widest_straight_channel_radius_to_the_nuclei_A": 2.09, "cell_moment_muB": {"r²SCAN+rVV10": 0.0, "HSE06+rVV10": 0.0, "rev-vdW-DF2": 0.0, "RPBE": 0.0}, "highest_filled_and_lowest_empty_level_from_the_upper_vacuum_eV": {"r²SCAN+rVV10": [-4.99, -4.84], "HSE06+rVV10": [-5.04, -4.71]}, "about": "This is the lowest form that was found from starts near the plain cut. One whose atoms have hopped to other sites could be lower.", "largest_move_as_the_opening_relaxed_A": 0.43}, "free_atom_moment_muB": {"r²SCAN+rVV10": 6.0, "HSE06+rVV10": 6.0, "rev-vdW-DF2": 6.0, "RPBE": 6.0}, "energies": {"barrier_from_above_eV": {"r²SCAN+rVV10": 1.59, "HSE06+rVV10": 1.66, "rev-vdW-DF2": 1.27, "RPBE": 1.5}, "barrier_from_below_eV": {"r²SCAN+rVV10": 1.8, "HSE06+rVV10": 1.91, "rev-vdW-DF2": 1.5, "RPBE": 1.7}, "binding_energy_eV": {"r²SCAN+rVV10": 3.26, "HSE06+rVV10": 3.34, "rev-vdW-DF2": 4.03, "RPBE": 3.05}, "top_over_the_free_atom_eV": {"r²SCAN+rVV10": -1.46, "HSE06+rVV10": -1.44, "rev-vdW-DF2": -2.53, "RPBE": -1.36}, "deepest_minimum_over_the_solid_metal_eV": {"r²SCAN+rVV10": 2.73}, "top_over_the_solid_metal_eV": {"r²SCAN+rVV10": 4.53}, "deepest_minimum_over_an_adatom_on_the_perfect_sheet_eV": {"r²SCAN+rVV10": -0.52, "HSE06+rVV10": -0.6, "rev-vdW-DF2": -0.14, "RPBE": -0.21}, "top_over_an_adatom_on_the_perfect_sheet_eV": {"r²SCAN+rVV10": 1.27, "HSE06+rVV10": 1.31, "rev-vdW-DF2": 1.36, "RPBE": 1.49}}, "agreement": {"barrier_from_above": "The 4 functionals span 0.39 eV (25% of r²SCAN+rVV10's value), and agree on the sign.", "binding_energy": "The 4 functionals span 0.98 eV (30% of r²SCAN+rVV10's value), and agree on the sign.", "top_over_the_free_atom": "The 4 functionals span 1.17 eV (80% of r²SCAN+rVV10's value), and agree on the sign."}, "rates": {"about": "log₁₀ of the passages a second of an atom at the upper landing, by Arrhenius's law with an assumed, and not calculated, attempt frequency of 10¹³ per second. It leaves out getting away on the far side, and the atom's leaving by easier ways.", "at_100_C": {"r²SCAN+rVV10": -8.5, "HSE06+rVV10": -9.4, "rev-vdW-DF2": -4.2, "RPBE": -7.3, "spread_in_decades": 5.3}, "at_400_C": {"r²SCAN+rVV10": 1.1, "HSE06+rVV10": 0.6, "rev-vdW-DF2": 3.5, "RPBE": 1.8, "spread_in_decades": 2.9}}, "landing_from_above": {"height_A": 1.99, "nearest_neighbours_A": {"Se": [2.53, 2.53], "Hf": [2.68, 2.68, 3.33]}, "guest_hirshfeld_moment_muB": 0.0, "guest_bader_charge_e": -0.04, "largest_move_of_a_sheet_atom_A": 0.58, "cell_moment_muB": {"r²SCAN+rVV10": 0.0, "HSE06+rVV10": 0.0, "rev-vdW-DF2": 0.0, "RPBE": 0.0}, "highest_filled_and_lowest_empty_level_from_the_upper_vacuum_eV": {"r²SCAN+rVV10": [-5.33, -4.67], "HSE06+rVV10": [-5.59, -4.55]}}, "landing_from_below": {"height_A": -1.75, "nearest_neighbours_A": {"Se": [2.45, 2.45, 2.45], "Hf": [2.81, 2.81, 2.81]}, "guest_hirshfeld_moment_muB": 0.89, "guest_bader_charge_e": 0.1, "largest_move_of_a_sheet_atom_A": 0.44, "cell_moment_muB": {"r²SCAN+rVV10": 2.0, "HSE06+rVV10": 2.0, "rev-vdW-DF2": 2.0, "RPBE": 2.0}, "highest_filled_and_lowest_empty_level_from_the_upper_vacuum_eV": {"r²SCAN+rVV10": [-5.1, -4.97], "HSE06+rVV10": [-5.24, -4.85]}}, "top_of_the_path": {"height_A": 0.09, "nearest_neighbours_A": {"Hf": [2.5, 2.56, 3.06, 3.35], "Se": [2.58, 2.63]}, "guest_hirshfeld_moment_muB": 0.44, "guest_bader_charge_e": 0.05, "sheet_bonds_opened": ["Hf–Se from 2.64 to 3.90 Å"], "largest_move_of_a_sheet_atom_A": 0.82, "cell_moment_muB": {"r²SCAN+rVV10": 0.0, "HSE06+rVV10": 0.0, "rev-vdW-DF2": 0.0, "RPBE": 0.0}, "highest_filled_and_lowest_empty_level_from_the_upper_vacuum_eV": {"r²SCAN+rVV10": [-5.14, -4.85], "HSE06+rVV10": [-5.22, -4.75]}, "energy_of_bending_the_sheet_alone_eV": 2.6}, "path": {"about": "From above to below, in r²SCAN+rVV10, without the finer mesh. Energies count from the landing from above, and the images' include the smearing's entropy.", "steps": [{"minimum_eV": 0.0, "height_A": 1.99, "nearest_neighbours_A": {"Se": [2.53, 2.53], "Hf": [2.68, 2.68, 3.33]}}, {"hop": "climbed", "top_eV": 1.56, "images_height_A": [1.99, 1.22, 0.76, 0.76, 0.09, 0.25, -0.66, -1.08, -1.75], "images_eV": [0.0, 0.14, 0.73, 0.76, 1.56, 1.3, 1.24, 1.35, -0.25], "images_cell_moment_muB": [0.0, 0.0, 0.0, 0.0, 0.0, 0.0, 0.0, 0.0, 2.0], "its_dips_relaxed": [{"minimum_eV": 1.24, "height_A": -0.66, "nearest_neighbours_A": {"Se": [2.44, 2.62, 2.65, 2.82], "Hf": [2.71, 2.79, 3.35, 3.46]}}]}, {"minimum_eV": -0.25, "height_A": -1.75, "nearest_neighbours_A": {"Se": [2.45, 2.45, 2.45], "Hf": [2.81, 2.81, 2.81]}}], "crosses_this_far_from_the_axis_A": 0.8}, "structures": {"about": "Cartesian positions in Å, from r²SCAN+rVV10, of the guest and of 24 of the sheet's atoms about its way.", "cell": [[15.019, 0.0, 0.0], [-7.51, 13.007, 0.0], [0.0, 0.0, 17.0]], "empty": ["Hf -2.17 1.26 -0.26", "Se -1.81 -1.05 -1.49", "Hf -3.79 4.41 0.06", "Se -1.87 3.17 1.50", "Se -3.93 2.27 -1.70", "Hf 0.00 -2.51 -0.26", "Se 1.81 -3.20 1.50", "Se 0.00 -4.53 -1.70", "Hf 2.18 1.26 -0.26", "Se 3.68 0.04 1.50", "Se 1.81 -1.05 -1.49", "Hf 0.00 4.35 0.00", "Se 1.87 3.17 1.50", "Se 0.00 2.10 -1.49", "Se -1.89 5.42 -1.53", "Hf 3.77 -2.18 0.00", "Hf 3.78 4.41 0.06", "Se 3.93 2.27 -1.70", "Se 1.89 5.42 -1.53", "Hf -5.71 1.07 0.06", "Se -3.68 0.04 1.50", "Se -5.64 -1.08 -1.53", "Hf -3.77 -2.18 0.00", "Se -1.81 -3.20 1.50"], "landing_from_above": ["Mo 0.00 1.43 1.72", "Hf -1.69 1.13 -0.34", "Se -1.88 -1.15 -1.68", "Hf -3.73 4.29 -0.03", "Se -1.83 3.17 1.53", "Se -3.85 2.23 -1.61", "Hf 0.00 -2.28 -0.22", "Se 1.79 -3.16 1.54", "Se 0.00 -4.44 -1.55", "Hf 1.69 1.13 -0.34", "Se 3.48 0.06 1.47", "Se 1.88 -1.15 -1.68", "Hf 0.00 4.22 -0.10", "Se 1.83 3.17 1.53", "Se 0.00 2.34 -2.02", "Se -1.90 5.47 -1.54", "Hf 3.74 -2.15 0.00", "Hf 3.73 4.29 -0.03", "Se 3.85 2.23 -1.61", "Se 1.90 5.47 -1.54", "Hf -5.58 1.10 0.08", "Se -3.48 0.06 1.47", "Se -5.64 -1.06 -1.48", "Hf -3.74 -2.15 0.00", "Se -1.78 -3.16 1.54"], "landing_from_below": ["Mo 0.00 0.00 -1.90", "Hf -1.97 1.14 -0.26", "Se -2.12 -1.22 -1.75", "Hf -3.75 4.36 0.04", "Se -1.85 3.12 1.51", "Se -3.85 2.22 -1.64", "Hf 0.00 -2.28 -0.26", "Se 1.78 -3.16 1.51", "Se 0.00 -4.44 -1.64", "Hf 1.97 1.14 -0.26", "Se 3.63 0.04 1.51", "Se 2.11 -1.22 -1.75", "Hf 0.00 4.36 0.05", "Se 1.85 3.12 1.51", "Se 0.00 2.44 -1.75", "Se -1.89 5.46 -1.51", "Hf 3.78 -2.18 0.05", "Hf 3.75 4.36 0.04", "Se 3.84 2.22 -1.64", "Se 1.89 5.46 -1.51", "Hf -5.65 1.07 0.04", "Se -3.63 0.05 1.51", "Se -5.68 -1.09 -1.51", "Hf -3.78 -2.18 0.05", "Se -1.78 -3.17 1.51"], "top_of_the_path": ["Mo -0.27 0.79 -0.17", "Hf -2.79 0.83 -0.60", "Se -1.84 -1.28 -1.62", "Hf -3.73 4.26 -0.14", "Se -1.68 2.66 1.03", "Se -4.20 2.41 -1.93", "Hf -0.03 -2.24 0.15", "Se 1.89 -3.18 1.68", "Se 0.03 -4.32 -1.41", "Hf 2.18 1.32 -0.25", "Se 3.71 0.08 1.61", "Se 1.74 -1.01 -1.44", "Hf 0.15 4.11 -0.32", "Se 1.95 3.33 1.49", "Se 0.49 2.30 -2.12", "Se -1.86 5.41 -1.62", "Hf 3.73 -2.09 0.06", "Hf 3.83 4.39 0.05", "Se 4.10 2.40 -1.68", "Se 2.06 5.50 -1.63", "Hf -5.93 1.07 0.21", "Se -3.85 -0.01 1.56", "Se -5.60 -1.01 -1.44", "Hf -3.85 -2.34 0.14", "Se -1.89 -3.15 1.72"]}, "run_times": ["relaxation with r²SCAN+rVV10 in our DFT code (3 atoms): 8 s on 8 vCPUs (AMD EPYC).", "starting structures, relaxed by the learned potential PET-MAD-S 1.6 (47 atoms): 27 s on 4 vCPUs (AMD EPYC).", "r²SCAN+rVV10 relaxations in our DFT code, with searches for lower electronic states, 23 runs (47 to 48 atoms): 92 to 1,367 s each on 16 vCPUs (AMD EPYC, Intel Xeon).", "a search for resting places and paths, by the learned potential PET-MAD-S 1.6 (48 atoms): 397 s on 8 vCPUs (Intel Xeon).", "r²SCAN+rVV10 climbing elastic band in our DFT code, with a search for lower electronic states at its top (48 atoms): 3,992 s on 16 vCPUs (AMD EPYC).", "single points in our DFT code, with searches for lower electronic states, by r²SCAN+rVV10, rev-vdW-DF2, RPBE, 5 runs (1 to 48 atoms): 29 to 1,285 s each on 16 vCPUs (AMD EPYC).", "HSE06+rVV10 single point in our DFT code, started from r²SCAN+rVV10's, with searches for lower electronic states, 5 runs (1 to 48 atoms): 16 to 57 s each on one H200.", "single points in our DFT code, with searches for lower electronic states, by r²SCAN+rVV10 (47 atoms): 184 s on 16 vCPUs (AMD EPYC).", "r²SCAN+rVV10 relaxation of the solid metal in our DFT code (1 atoms): 9 s on 8 vCPUs (AMD EPYC)."]}